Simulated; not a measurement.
{"formula": "La3PuO6", "space_group": "R-3", "property": "relaxed structure and formation energy", "method": {"name": "r²SCAN+U (U = 1 eV on Pu)", "program": "dft", "known_error": "On 18 oxides and halides of Np and Pu in our tests, each left out of the fit of its elements' energies, it missed measured formation enthalpies by 0.04 eV per atom on average, but, partly against estimated enthalpies, it put some halides 0.05 to 0.27 too low."}, "notes": ["A learned potential took the relaxation's first steps, and DFT finished it. No distortion of lower symmetry was looked for, except any that an order of spins or orbitals brings, so the crystal may be unstable against one.", "The values with spin–orbit coupling rest on a further run, with no atom moved and the spins started along c. All the others leave it out.", "The hull is built from a list of measured and predicted phases of these elements, in the same method. Most of those were relaxed by a learned potential and then loosely by DFT, which in a few left the potential's cell as it was.", "The energies of the metals with a U, and of O₂, F₂ and Cl₂, each have a shift that is fitted to measured formation enthalpies.", "The density takes Pu's mass number as 244.", "A label such as Pu1 counts that element's sites, in the structure's order.", "The formation energy is relative to double hcp La, Pu's fitted energy and O₂'s fitted energy.", "Our list of phases has no other structure of this formula, so none was compared.", "The moments on plutonium are the spins alone, without the orbital moment, which opposes the spin and is usually as large or larger. The real moments on plutonium, and their order, may be quite different, or they may vanish. With five 5f electrons plutonium's real moment is about 1 μB at most, and with six it is zero, so a larger spin here doesn't mean a larger real moment.", "Plutonium has no stable isotope, so this crystal is radioactive.", "The formation energy isn't corrected for spin–orbit coupling.", "In our tests on NpO₂ and PuO₂, the gap in r²SCAN+U was 0.9 to 1.4 eV too narrow (against the measured gaps in McCleskey et al., J. Appl. Phys. 113, 013515, 2013).", "With spin–orbit coupling a gap in r²SCAN+U is usually too narrow, so it needn't be nearer the real one than the gap without.", "r²SCAN+U can choose the wrong magnetic order, or give one to a crystal that really has none."], "caution": "Some of these results are doubtful; see the notes after them.", "values": {"formation_energy_eV_per_atom": -3.691, "energy_above_hull_meV_per_atom": 16, "band_gap_eV": 0.97, "gap_is_direct": false, "least_direct_gap_eV": 0.98, "density_g_per_cm3": 6.94, "volume_Å3_per_atom": 18.1, "magnetic_order": "ferromagnetic", "kind_of_order_is_decided_in_this_method": false, "net_moment_μB_per_formula_unit": 5.0, "band_gap_with_spin_orbit_eV": 0.46, "dimensions_of_bonding": 3, "is_polar": false, "nearest_neighbours_Å": {"Pu–O": 2.35, "La–O": 2.38}, "neighbours": {"La": "6 O at 2.38 to 2.53 Å", "Pu1": "6 O at 2.35 Å [PuO₆ octahedron, angles 81 to 99°]", "Pu2": "6 O at 2.38 Å [PuO₆ octahedron, angles 81 to 99°]", "O1": "1 Pu at 2.35 Å and 3 La (1 at 2.41, 1 at 2.45 and 1 at 2.48 Å)", "O2": "3 La (1 at 2.38, 1 at 2.49 and 1 at 2.53 Å) and 1 Pu at 2.38 Å"}, "shortest_distances_of_other_pairs_Å": {"La–Pu": 3.59, "La–La": 3.72}, "lowest_mixture_of_other_formulas": [{"formula": "La2O3", "space_group": "P-3m1", "share_of_atoms": 0.75, "formation_energy_eV_per_atom": -3.771, "structure_is_from": "the Materials Project"}, {"formula": "Pu2O3", "space_group": "Ia-3", "share_of_atoms": 0.25, "formation_energy_eV_per_atom": -3.512, "structure_is_from": "the Materials Project"}], "energy_above_that_mixture_meV_per_atom": 16}, "structure": {"cell": {"a": 10.217, "c": 12.01}, "sites": [["La", "18f", 0.0372, 0.2654, 0.2111], ["Pu", "3a", 0, 0, 0], ["Pu", "3b", 0, 0, 0.5], ["O", "18f", 0.0275, 0.1849, 0.871], ["O", "18f", 0.0291, 0.2182, 0.4058]], "relaxed_in": "r²SCAN+U (U = 1 eV on Pu)", "before_relaxation": {"source": "a calculated one from the Alexandria database", "space_group": "R-3", "cell": {"a": 10.242, "c": 11.977}, "sites": [["La", "18f", 0.0378, 0.266, 0.2104], ["Pu", "3a", 0, 0, 0], ["Pu", "3b", 0, 0, 0.5], ["O", "18f", 0.0275, 0.1851, 0.8738], ["O", "18f", 0.0311, 0.2177, 0.4055]]}}, "notes_on_the_results": {"notes": ["Through its 6 O, La shares edges with 4 La and 2 Pu, and corners with 4 La (La–O–La 124 to 127°) and 2 Pu. Through its 6 O, each Pu shares edges with 6 La, and corners with 6 La.", "The magnetic order is undecided, since the lowest states are too close to rank with confidence.", "The gap depends on the order: in r²SCAN+U and on the same k-points, another state, with opposed spins and no net moment, has a gap that is 0.07 eV wider.", "Occupations of the f shells' natural orbitals, out of 1 for each spin, with U = 1 eV on Pu: Pu1, majority 1.00, 0.99 × 3, 0.97, 0.09 × 2 and minority 0.06 × 2, 0.04, 0.02 × 2, 0.01, 0.00; Pu2, majority 0.99 × 3, 0.98 × 2, 0.09, 0.06 and minority 0.06, 0.04 × 2, 0.02 × 3, 0.00. These 5f orbitals are found without spin–orbit coupling, which would mix them, so the real states are combinations of them.", "The electrons with a U may settle in several states, and this is the lowest that a search found in this cell. The orbitals with a U have less symmetry than the starting structure, and the atoms were free to follow.", "The band gap is indirect, from the zone-boundary point k = (0.5, 0.5, 0) to Γ. Both edges of the gap belong to the majority spin. The least direct gap within one spin lies at Γ. Here k is in the reciprocal axes of the conventional cell."]}, "run_times": {"relaxation_and_ground_state": ["The learned potential PET-OMat, first guess at the structure, which DFT may not use (20 atoms): 12 s on 4 vCPUs (AMD EPYC).", "r²SCAN+U single point, 6 runs (20 atoms, spin-polarised): from 17 s (16 k-points, light settings) to 1.7 min (32 k-points) on 4 vCPUs (AMD EPYC), summing to 5.3 min.", "r²SCAN+U single point, 13 runs (spin-polarised): from 10 s (20 atoms, 36 k-points, light settings) to 10 min (20 atoms, 32 k-points) on 16 vCPUs, summing to 30 min.", "r²SCAN+U single point (80 atoms, 32 k-points, spin-polarised): 7.1 min on 32 vCPUs (AMD EPYC).", "r²SCAN+U search for the lowest filling of the orbitals, 2 runs (20 atoms, spin-polarised, light settings): 18 s (8 k-points) and 2.6 min (2×2×2 k-mesh) on 4 vCPUs (AMD EPYC).", "r²SCAN+U single point, with its SCF unconverged, 2 runs (20 atoms, 32 k-points, spin-polarised): 2.9 to 3.1 min each on 4 vCPUs (AMD EPYC).", "r²SCAN+U relaxation, 6 runs (spin-polarised): from 2.0 min (20 atoms, 128 k-points, 2 steps) to 13 min (40 atoms, 4×4×4 k-mesh, 2 steps) on 16 vCPUs, summing to 39 min.", "r²SCAN+U single point with band energies, 3 runs (20 atoms, spin-polarised): from 23 s (36 k-points, bands at 18 k-points) to 88 s (128 k-points, bands at 194 k-points) on 16 vCPUs (AMD EPYC), summing to 2.7 min.", "r²SCAN+U+SOC single point with band energies, 2 runs (20 atoms, 36 k-points): 15 min (bands at 18 k-points) and 28 min (with a search for the band edges over many further k-points) on 16 vCPUs (AMD EPYC).", "Together these used 35 vCPU-hours."]}}